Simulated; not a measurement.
{"formula": "In2Ta2NbS6", "space_group": "R32", "property": "Bader charges", "method": {"name": "r²SCAN, with Bader's analysis of the density", "program": "our DFT code", "known_error": "In our tests on over 100 crystals, our DFT code's and VASP's mean charges of an element differed by 0.01 e in the median, and by about 0.3 e at most, in perchlorates, where our DFT code's match a calculation with all the electrons."}, "notes": ["A Bader charge is not an oxidation state: in a salt it's usually smaller, and in an alloy it also counts how the atoms share the space.", "Our own script averages the atoms' charges, and gives any maximum of the density on a bond between two like atoms of a non-metal or metalloid to those atoms.", "Electrons between the atoms, as in an electride, count as an atom's unless the density has a maximum there.", "The values leave out spin–orbit coupling."], "caution": "The crystal's structure or ground state is in some doubt; see the notes after the results.", "structure": {"cell": {"a": 5.806, "c": 25.418}, "sites": [["In", "6c", 0, 0, 0.1416], ["Ta", "6c", 0, 0, 0.3332], ["Nb", "3a", 0, 0, 0], ["S", "18f", 0.0006, 0.3381, 0.061]], "relaxed_in": "r²SCAN", "starting_structure": "a calculated one, made by putting other elements into a structure from the Materials Project or the Crystallography Open Database and relaxing it with the learned potential PET-OMat"}, "values": {"mean_charges_e": {"In": 0.65, "Ta": 1.72, "Nb": 1.58, "S": -1.05}, "mean_basin_volumes_Å3": {"In": 31.2, "Ta": 13.2, "Nb": 13.0, "S": 23.5}}, "ground_state": {"method": "r²SCAN", "program": "our DFT code", "energy_above_hull_meV_per_atom": 2, "magnetic_order": "none"}, "notes_on_the_results": {"notes": ["The remaining notes are on the crystal's structure and ground state.", "The crystal's relaxation moved far from the starting structure."]}, "run_times": {"this_property": ["Our DFT code, r²SCAN single point with Bader charges (11 atoms, 392 k-points): 33 s on 4 vCPUs (AMD EPYC)."]}}